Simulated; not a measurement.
{"formula": "La3MnAlSe7", "space_group": "P6_3", "property": "refractive index and optical absorption", "method": {"name": "r²SCAN+rVV10 by independent particles, moved to HSE06's gap, without excitons, local fields, phonons or spin–orbit coupling", "program": "dft", "known_error": "We have no test on magnets, and in our tests on 54 other crystals with direct gaps over 1.2 eV, it missed the refractive index measured below the gap by 3% on average."}, "notes": ["In a magnet one shift for all transitions is crude, and those within an ion's own shell, which colour many such crystals, are missing. r²SCAN+rVV10 misplaces the f levels of La, so the transitions from or to them are unreliable.", "The onsets share the error of HSE06's gap. In our tests on eight chalcogenides of divalent manganese, HSE06 missed the measured gap by 0.3 eV on average, and was about 1 eV too narrow in the one oxide.", "Coordinates of k are in the reciprocal axes of the conventional cell.", "The remaining notes are on the crystal's structure and ground state.", "Without a U, the gap in r²SCAN+rVV10 of a compound with moments on an open d shell can be several times too narrow.", "r²SCAN+rVV10 can choose the wrong magnetic order, or give one to a crystal that really has none."], "values": {"refractive_index_at_long_wavelengths": 2.62, "electronic_permittivity": 6.88, "refractive_index_at_589_nm": 2.81, "birefringence_at_long_wavelengths": 0.009, "birefringence_at_589_nm": 0.0, "abbe_number": 10, "onset_of_direct_absorption_at_1_per_μm_eV": 2.92, "onset_above_band_gap_eV": 0.1, "onset_of_direct_absorption_at_10_per_μm_eV": 3.24, "direct_absorption_at_589_nm_per_μm": 0, "efficiency_of_an_ideal_solar_cell_0.5_μm_thick_by_direct_absorption_percent": 5.3}, "structure": {"cell": {"a": 10.582, "c": 6.339}, "sites": [["La", "6c", 0.1456, 0.3749, 0], ["Mn", "2a", 0, 0, 0.2841], ["Al", "2b", "1/3", "2/3", 0.4156], ["Se", "2b", "1/3", "2/3", 0.7855], ["Se", "6c", 0.0942, 0.2391, 0.5428], ["Se", "6c", 0.0949, 0.5755, 0.2724]], "relaxed_in": "r²SCAN+rVV10", "starting_structure": "a guess, made by putting other elements into another crystal's structure, and relaxing or resizing it with learned potentials"}, "ground_state": {"method": "r²SCAN+rVV10", "program": "dft", "energy_above_hull_meV_per_atom": 0, "magnetic_order": "antiferromagnetic"}, "notes_on_the_results": {"notes": ["Every transition is moved up by 0.88 eV, which makes the least direct gap 2.92 eV, as in HSE06. The band gap in HSE06 is 2.82 eV, and without phonons nothing is absorbed between the two.", "The transition across r²SCAN+rVV10's least direct gap, at a point near k = (0, 0, 0.47), is weak: its Kane energy 2|p|²/m is 0.15 eV, as a mean over polarisations (0.03 across c and 0.38 along c). Several states lie at each end, and the Kane energy is summed over those at one end. The first transition at that point whose mean Kane energy is 1 eV or more lies 0.42 eV higher.", "The polarisations' onsets lie close together: their spread, from where one reaches 1 per μm to where all do, is 0.01 eV.", "Up to 10 eV, the mean ε₂, smoothed by 0.1 eV, has a peak of 10 at 6.5 eV.", "Sunlight (AM1.5G) offers 2.9 mA/cm² above the band gap of 2.82 eV, of which a film 500 nm thick on a mirror, with no reflection at its front, absorbs 2.3 by direct transitions. With only the radiative loss of a perfect absorber with that gap, a film's efficiency would be 5.3%."]}, "run_times": {"this_property": ["HSE06 single point with band energies (24 atoms, 16 k-points, bands at 3 k-points, spin-polarised): 2.3 min on 32 vCPUs (AMD EPYC).", "r²SCAN+rVV10 single point with independent-particle optics (24 atoms, 96 k-points, 356 bands, k·p interpolation between the k-points, spin-polarised): 3.0 min on 16 vCPUs (AMD EPYC).", "r²SCAN+rVV10 single point with independent-particle optics (24 atoms, 96 k-points, 1 k-point for the optics, 124 empty bands, spin-polarised): 2.9 min on 16 vCPUs (AMD EPYC).", "Together these used 2.8 vCPU-hours."]}}